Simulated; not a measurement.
{"material": "amorphous SiO₂/largely crystalline HfO₂ with an oxide layer of 75% La and 25% Lu", "family": "dipole layers between amorphous silica and largely crystalline hafnia", "design": {"dopant": "Lu", "codopant": "La", "share": 75}, "added_cations_1e14_per_cm2": {"La": 5.44, "Lu": 1.81}, "method": "Learned potentials made this structure. NEP89 quenched the two films, and PET-MAD relaxed them, and then, with every mass set to 25 u, melted the middle of the stack at 5000 K, held it at 3200 K for 4.5 ps, cooled it to 1400 K in 9 ps and then to 100 K, and relaxed it. r²SCAN at 500 eV (PAW, Γ point, dipole correction) then relaxed it for up to 12 steps, towards 0.12 eV/Å. Atoms tagged 0 stayed where the potentials put them, and those tagged 2 moved as one body. The undoped stacks' and crystalline oxides' values were calculated beforehand in the DFT code, with the same PAW files. A threshold shift is the vacuum step of a blank, which is the same stack with a layer of HfO₂, less this stack's.", "check_against_measurements": "This method missed its check: for six elements, differences between mean shifts were 0.32 V off, where 0.25 was allowed and predicting no change gives 0.44. That supports a large change's direction, and not its size. The other quantities are unchecked. No measured shift was compared for Lu.", "limits": "There is no silicon channel, gate metal or fixed charge, and the layer was put at the interface by hand. The potentials have no explicit long-range electrostatics. PET-MAD's energies favour large dipoles more than r²SCAN's do, so it probably exaggerates differences between layers. The slab's free faces can set its gap. The melt's height is fixed by an assumed volume for each oxide, which the added thickness mostly repeats.", "note": "This is one small glass. Its step scatters from glass to glass by 0.6 to 1.2 V, depending on the layer, so only the mean of many is a prediction. A state's shares are as the DFT code divides it among the atoms, and another division would give other shares.", "zero_of_the_shifts": "The blank only adds HfO₂ to HfO₂, which should shift nothing, yet its vacuum step lies 0.26 ± 0.05 V from that of the stack with no layer, for an unknown cause. So the zero of these shifts is unsure by about that much, and those from the blank were mostly more negative than the measured ones.", "threshold_shift_of_all_cells_V": {"mean": -0.518, "standard_error": 0.065, "cells": 128, "mean_from_the_stack_with_no_layer": -0.254}, "r2SCAN": {"vacuum_step_hafnia_less_silica_eV": -1.588, "slab_gap_eV": 3.97, "highest_filled_state_shares": {"Si": 0.02, "O": 0.88, "Hf": 0.0, "Lu": 0.01, "La": 0.08}, "lowest_empty_state_shares": {"Si": 0.0, "O": 0.44, "Hf": 0.49, "Lu": 0.0, "La": 0.06}, "threshold_shift_V": 0.34, "largest_force_left_eV_per_angstrom": 0.104, "dopants": {"La": {"effective_coordination_number": 5.11, "oxygen_bond_angstrom": 2.412, "share_of_its_oxygens_on_Si": 0.15, "share_of_its_oxygens_on_Hf": 0.81}, "Lu": {"effective_coordination_number": 5.45, "oxygen_bond_angstrom": 2.227, "share_of_its_oxygens_on_Si": 0.78, "share_of_its_oxygens_on_Hf": 0.44}}, "Si_O_Si_bridges": 41, "oxygens_on_one_Si": 14, "O_O_bonds": 0}, "structure_from_the_learned_potentials": {"cell_angstrom": [10.5, 10.5, 29.0], "elements": "Si O O O O O O Si O Si O O Si O Si Si O O O O O O O Si O Si Si Si O Si O O Si O Si O O O Si Si O O O O O O Si Si O O O O O O Si Si O O O O O Si Si O O O O Si O Si O Si Hf O O Hf O O Hf Hf Hf O O Hf O O Hf O O O O O O Hf Hf O O Hf O O O O O O O O Hf O O Hf O O Hf Hf O O Hf O O O O O O Hf O Hf O O O Hf O O O Hf Hf Hf Hf O O O O O Hf Hf O Lu O O Lu O O O O La La O O O La O O La La La", "tags": "11101010101011101001100101010110001111101001011000011100110100110100000121111222111222112121221211121112111222122122121122212111121221212121222211111111111111111111", "positions_angstrom": [[7.874, 8.339, 12.818], [0.882, 0.464, 11.279], [1.403, 3.782, 15.64], [4.388, 4.452, 5.901], [7.085, 9.193, 9.406], [7.135, 4.186, 5.834], [0.563, 9.014, 13.09], [8.097, 5.47, 6.21], [7.421, 1.99, 11.885], [2.338, 1.19, 5.646], [6.391, 1.401, 9.604], [5.652, 2.505, 7.279], [6.081, 7.893, 9.351], [6.988, 6.578, 9.721], [10.07, 9.437, 14.309], [0.326, 8.301, 8.271], [6.243, 8.459, 12.813], [5.387, 7.601, 7.879], [7.51, 8.94, 6.812], [5.452, 0.176, 11.707], [2.14, 4.339, 13.18], [2.685, 3.723, 7.614], [7.8, 0.941, 7.403], [10.485, 1.381, 10.305], [9.202, 10.196, 5.257], [6.049, 1.559, 11.155], [0.176, 9.542, 5.588], [1.599, 4.98, 14.576], [9.549, 5.746, 5.509], [3.516, 2.844, 10.929], [10.069, 0.514, 14.666], [5.148, 8.707, 5.617], [6.307, 1.23, 8.05], [0.181, 9.492, 7.203], [8.602, 9.418, 9.951], [4.365, 5.674, 12.548], [9.27, 0.398, 9.752], [2.035, 6.806, 12.038], [7.342, 5.17, 8.968], [5.132, 10.328, 5.874], [8.443, 9.167, 14.138], [1.743, 5.409, 5.674], [5.978, 4.854, 8.115], [2.92, 4.361, 10.781], [0.517, 6.892, 7.48], [3.418, 2.096, 9.478], [2.867, 5.418, 12.04], [0.481, 6.482, 5.906], [0.49, 7.967, 5.121], [2.345, 2.781, 5.188], [3.814, 0.568, 5.328], [4.967, 8.281, 10.473], [9.498, 8.291, 9.22], [9.811, 2.6, 11.214], [2.765, 4.144, 6.043], [6.256, 7.944, 6.548], [7.815, 4.074, 10.096], [8.306, 4.212, 12.746], [8.501, 5.274, 7.785], [5.113, 2.874, 11.334], [6.557, 0.323, 5.211], [7.849, 10.387, 6.142], [5.054, 9.101, 11.897], [1.566, 8.562, 9.241], [1.267, 0.123, 5.016], [0.848, 2.22, 9.2], [5.297, 0.058, 7.499], [2.272, 2.344, 8.359], [1.971, 1.234, 7.229], [5.749, 4.013, 6.725], [7.004, 6.656, 5.93], [8.348, 3.286, 11.441], [9.959, 2.265, 23.549], [6.299, 1.096, 17.342], [9.913, 10.216, 19.609], [8.583, 5.695, 19.871], [7.579, 0.588, 20.31], [3.561, 4.014, 23.975], [2.119, 7.513, 22.454], [4.71, 5.762, 23.541], [2.555, 2.275, 19.226], [4.612, 2.275, 19.359], [7.276, 5.59, 18.356], [9.957, 5.764, 23.557], [5.959, 5.763, 21.956], [6.001, 0.512, 23.923], [8.107, 9.283, 19.609], [0.916, 2.58, 18.125], [8.81, 7.516, 23.984], [9.268, 5.943, 16.554], [8.813, 0.521, 23.983], [2.005, 0.631, 20.249], [8.81, 4.013, 23.979], [4.708, 9.26, 23.547], [7.167, 6.894, 16.901], [0.709, 9.258, 21.972], [3.541, 9.367, 18.737], [2.557, 9.94, 16.771], [10.282, 7.336, 19.376], [0.752, 4.016, 23.922], [7.558, 7.462, 20.358], [9.332, 3.556, 15.229], [7.813, 3.967, 20.353], [3.237, 9.261, 22.16], [6.186, 9.304, 19.027], [8.708, 2.757, 17.633], [8.841, 5.376, 14.274], [8.488, 2.266, 22.16], [0.753, 0.514, 23.922], [7.374, 7.515, 22.45], [4.618, 4.724, 16.504], [3.561, 7.512, 23.974], [9.96, 9.264, 23.559], [10.27, 3.937, 17.005], [8.488, 9.267, 22.172], [3.233, 5.763, 22.158], [5.048, 0.429, 18.636], [0.716, 2.263, 21.966], [3.468, 5.912, 18.907], [6.456, 3.027, 15.414], [0.707, 5.767, 21.97], [3.24, 2.262, 22.165], [6.002, 4.019, 23.922], [3.548, 6.334, 16.932], [3.562, 0.511, 23.978], [1.197, 9.31, 19.782], [1.382, 6.153, 17.488], [0.292, 5.862, 14.288], [2.919, 1.974, 12.117], [7.375, 0.516, 22.455], [2.175, 7.586, 20.373], [8.486, 5.766, 22.169], [6.001, 7.509, 23.918], [1.493, 5.81, 19.559], [7.372, 4.016, 22.45], [10.34, 7.54, 17.241], [4.708, 2.263, 23.554], [10.17, 4.739, 19.078], [5.962, 2.269, 21.971], [3.248, 8.221, 16.081], [0.751, 7.515, 23.932], [5.962, 9.259, 21.965], [2.123, 4.012, 22.449], [2.124, 0.512, 22.451], [7.02, 5.98, 15.145], [2.304, 8.091, 14.104], [3.562, 9.03, 12.523], [8.426, 8.366, 17.614], [1.73, 8.928, 11.218], [3.325, 1.12, 17.548], [0.99, 9.239, 17.78], [0.182, 8.447, 15.467], [2.1, 3.983, 20.263], [9.43, 2.117, 19.844], [8.03, 1.566, 15.569], [5.316, 7.269, 17.417], [8.508, 9.124, 11.544], [8.43, 6.869, 12.978], [1.384, 1.672, 13.603], [2.298, 10.418, 14.887], [2.794, 6.024, 14.97], [4.794, 7.652, 19.854], [6.119, 3.467, 17.805], [5.275, 4.549, 14.237]]}, "structure_after_r2SCAN": {"cell_angstrom": [10.5, 10.5, 29.0], "elements": "Si O O O O O O Si O Si O O Si O Si Si O O O O O O O Si O Si Si Si O Si O O Si O Si O O O Si Si O O O O O O Si Si O O O O O O Si Si O O O O O Si Si O O O O Si O Si O Si Hf O O Hf O O Hf Hf Hf O O Hf O O Hf O O O O O O Hf Hf O O Hf O O O O O O O O Hf O O Hf O O Hf Hf O O Hf O O O O O O Hf O Hf O O O Hf O O O Hf Hf Hf Hf O O O O O Hf Hf O Lu O O Lu O O O O La La O O O La O O La La La", "tags": "11101010101011101001100101010110001111101001011000011100110100110100000121111222111222112121221211121112111222122122121122212111121221212121222211111111111111111111", "positions_angstrom": [[7.897, 8.372, 12.8], [0.926, 0.526, 11.252], [1.482, 3.898, 15.59], [4.388, 4.452, 5.901], [7.109, 9.207, 9.388], [7.135, 4.186, 5.834], [0.59, 9.057, 13.043], [8.097, 5.47, 6.21], [7.445, 2.007, 11.878], [2.338, 1.19, 5.646], [6.411, 1.402, 9.599], [5.652, 2.505, 7.279], [6.098, 7.91, 9.343], [6.991, 6.588, 9.715], [10.106, 9.471, 14.262], [0.326, 8.301, 8.271], [6.267, 8.515, 12.821], [5.387, 7.601, 7.879], [7.51, 8.94, 6.812], [5.467, 0.224, 11.711], [2.256, 4.439, 13.142], [2.685, 3.723, 7.614], [7.8, 0.941, 7.403], [10.496, 1.418, 10.292], [9.202, 10.196, 5.257], [6.075, 1.591, 11.142], [0.176, 9.542, 5.588], [1.664, 5.084, 14.513], [9.549, 5.746, 5.509], [3.557, 2.904, 10.902], [10.085, 0.556, 14.582], [5.148, 8.707, 5.617], [6.307, 1.23, 8.05], [0.181, 9.492, 7.203], [8.619, 9.449, 9.947], [4.442, 5.785, 12.475], [9.291, 0.427, 9.74], [2.093, 6.873, 11.973], [7.342, 5.178, 8.966], [5.132, 10.328, 5.874], [8.481, 9.163, 14.138], [1.743, 5.409, 5.674], [5.978, 4.854, 8.115], [2.987, 4.427, 10.735], [0.517, 6.892, 7.48], [3.421, 2.107, 9.478], [2.944, 5.503, 11.984], [0.481, 6.482, 5.906], [0.49, 7.967, 5.121], [2.345, 2.781, 5.188], [3.814, 0.568, 5.328], [4.995, 8.321, 10.471], [9.524, 8.306, 9.25], [9.828, 2.635, 11.216], [2.765, 4.144, 6.043], [6.256, 7.944, 6.548], [7.818, 4.085, 10.091], [8.278, 4.235, 12.742], [8.501, 5.274, 7.785], [5.158, 2.925, 11.294], [6.557, 0.323, 5.211], [7.849, 10.387, 6.142], [5.085, 9.146, 11.888], [1.592, 8.576, 9.202], [1.267, 0.123, 5.016], [0.842, 2.261, 9.18], [5.297, 0.058, 7.499], [2.272, 2.344, 8.359], [1.971, 1.234, 7.229], [5.749, 4.013, 6.725], [7.004, 6.656, 5.93], [8.358, 3.311, 11.435], [10.088, 2.378, 23.5], [6.422, 1.173, 17.308], [10.045, 10.317, 19.523], [8.697, 5.799, 19.81], [7.691, 0.686, 20.258], [3.69, 4.127, 23.926], [2.248, 7.626, 22.405], [4.839, 5.876, 23.493], [2.687, 2.387, 19.172], [4.753, 2.41, 19.304], [7.392, 5.697, 18.302], [10.086, 5.878, 23.508], [6.088, 5.876, 21.908], [6.13, 0.625, 23.874], [8.237, 9.381, 19.554], [1.04, 2.698, 18.084], [8.939, 7.629, 23.935], [9.385, 6.038, 16.497], [8.942, 0.634, 23.935], [2.134, 0.749, 20.199], [8.94, 4.126, 23.93], [4.837, 9.373, 23.498], [7.292, 6.997, 16.835], [0.838, 9.371, 21.923], [3.682, 9.478, 18.716], [2.72, 10.038, 16.732], [10.406, 7.447, 19.336], [0.881, 4.129, 23.873], [7.69, 7.569, 20.314], [9.42, 3.615, 15.179], [7.947, 4.08, 20.319], [3.366, 9.374, 22.111], [6.325, 9.392, 18.95], [8.812, 2.841, 17.596], [8.903, 5.425, 14.223], [8.617, 2.379, 22.111], [0.882, 0.628, 23.873], [7.503, 7.628, 22.401], [4.651, 4.798, 16.376], [3.69, 7.626, 23.925], [10.089, 9.377, 23.51], [10.362, 4.028, 16.955], [8.616, 9.38, 22.124], [3.362, 5.876, 22.11], [5.193, 0.55, 18.627], [0.845, 2.377, 21.917], [3.591, 5.998, 18.838], [6.514, 3.076, 15.357], [0.836, 5.881, 21.921], [3.369, 2.375, 22.116], [6.131, 4.133, 23.873], [3.648, 6.421, 16.854], [3.691, 0.624, 23.929], [1.335, 9.422, 19.726], [1.498, 6.26, 17.448], [0.335, 5.91, 14.176], [2.978, 2.061, 12.117], [7.504, 0.629, 22.407], [2.308, 7.689, 20.321], [8.615, 5.879, 22.12], [6.13, 7.622, 23.869], [1.622, 5.912, 19.509], [7.501, 4.129, 22.401], [10.458, 7.638, 17.208], [4.837, 2.376, 23.506], [10.288, 4.849, 19.023], [6.091, 2.382, 21.923], [3.409, 8.335, 16.024], [0.88, 7.628, 23.883], [6.091, 9.372, 21.916], [2.252, 4.126, 22.4], [2.254, 0.625, 22.402], [7.104, 5.999, 15.135], [2.362, 8.201, 14.088], [3.596, 9.098, 12.51], [8.55, 8.465, 17.565], [1.758, 8.961, 11.173], [3.466, 1.232, 17.524], [1.151, 9.321, 17.722], [0.258, 8.516, 15.424], [2.229, 4.091, 20.218], [9.548, 2.23, 19.791], [8.112, 1.616, 15.544], [5.439, 7.318, 17.35], [8.51, 9.19, 11.543], [8.445, 6.894, 12.917], [1.399, 1.755, 13.554], [2.332, 10.513, 14.876], [2.8, 6.174, 14.928], [4.932, 7.728, 19.779], [6.189, 3.594, 17.684], [5.389, 4.584, 14.095]]}, "run_times": ["melt and quench of 2 cells with the learned potential PET-MAD, 64 runs (164 atoms): 2,238 to 6,788 s each on 4 vCPUs (AMD EPYC, Intel Xeon).", "r²SCAN relaxation, 128 runs (164 atoms): 142 to 1,430 s each on 16 vCPUs (AMD EPYC, Intel Xeon).", "HSE06 single point, 4 runs (164 atoms): 454 to 847 s each on 16 vCPUs (AMD EPYC, Intel Xeon)."]}